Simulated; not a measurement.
{"formula": "ScVO4", "space_group": "Cmcm", "property": "point defect", "of": {"defect": "interstitial V"}, "method": {"name": "HSE06 supercell at one k-point, with the atoms held where r²SCAN left them after a search in PBEsol, and corrected for its size", "program": "VASP 6.6.1, with our DFT code for the band gap and the permittivities, and pydefect 0.10.1 for the correction"}, "notes": ["Charges from +5 to −1 were calculated, in a supercell of 72 atoms whose images lie 9.5 Å apart. There, at one mean-value k-point, away from Γ, VASP relaxed 40 defect structures with PBEsol, and then, with r²SCAN, the best at each charge that the defect held. A relaxation stops, often at its first step in the second functional, once it is predicted to gain under 4 meV more in the first or 8 meV in the second, and that gain is counted. One that runs out of steps may have up to 50 meV left. The size correction (after Kumagai and Oba) uses a static permittivity of 12.6 to 14.8 by axis.", "Only its likeliest places were calculated, so a lower one may have been missed.", "The remaining notes are on the crystal's structure and ground state.", "In our tests on thirteen oxides of pentavalent V, the gap in r²SCAN was from 13% narrower than the measured one to 30% wider, and more often wider."], "caution": "Some of these results are doubtful; see the notes after them.", "values": {"stable_charges": null, "transition_levels": null}, "structure": {"cell": {"a": 5.682, "b": 8.43, "c": 6.518}, "sites": [["Sc", "4a", 0, 0, 0], ["V", "4c", 0, 0.3599, 0.25], ["O", "8f", 0, 0.2449, 0.0433], ["O", "8g", 0.24, 0.9752, 0.25]], "relaxed_in": "r²SCAN", "starting_structure": "a calculated one from the Open Quantum Materials Database"}, "ground_state": {"method": "r²SCAN", "program": "our DFT code", "energy_above_hull_meV_per_atom": 13, "magnetic_order": "none"}, "notes_on_the_results": {"notes": ["VASP then ran HSE06 on seven of the defect's structures and on the perfect cell, with the atoms held. Those are the states that were stable in r²SCAN or might become so, with any other spin that lay lowest in PBEsol but that neither of the two could hold, and the hybrid hasn't tested any other charge. The valence-band top is the perfect cell's highest level, moved by r²SCAN's step from its k-point to the true top, and the gap of 4.6 eV is HSE06's by our DFT code.", "Its levels in HSE06 aren't settled, since not every run finished soundly.", "Counting from the valence-band top, the study from r²SCAN's energies, in the same gap, has (+4/+3) at 2.05 eV; (+3/+2) at 2.31 eV; (+2/+1) at 3.45 eV; (+1/0) at 3.95 eV; (0/−1) at 4.28 eV. Not all of that study's levels are settled.", "These further numbers aren't settled. By HSE06's own states, at +5, +4, +3, +2, +1 and −1, (+4/+3) lies 1.80 eV above the valence-band top, (+3/+2) lies 2.31 eV above the valence-band top, (+2/+1) lies 1.28 eV below the conduction-band bottom and (+1/−1) lies 0.68 eV below the conduction-band bottom.", "The remaining notes are on the crystal's structure and ground state.", "The crystal lies 13 meV per atom above another structure of this formula, a measured one (COD 4501809) in space group I4_1/amd."], "on_the_method": {"known_error": "This sort of defect wasn't checked systematically, but donors' levels deeper than 0.1 eV were 0.3 eV from measured ones on average, and anion vacancies' 0.5 eV."}}, "run_times": {"this_property": ["Our DFT code, r²SCAN single point (12 atoms, 60 k-points): 7 s on 4 vCPUs (AMD EPYC).", "Our DFT code, HSE06 single point with band energies (12 atoms, 45 k-points, bands at 5 k-points): 53 s on 16 vCPUs (AMD EPYC).", "Our DFT code, r²SCAN single point with band energies (12 atoms, 180 k-points, bands at 4 k-points): 8 s on 4 vCPUs (AMD EPYC).", "Our DFT code, r²SCAN DFPT Γ-point phonons, permittivity and Born charges with their ground state (12 atoms, 60 k-points, further k-points of its own for the field's response): 19 s on 16 vCPUs (AMD EPYC).", "pydefect, finite-size charge corrections, 49 runs: 2 to 4 s each on 4 vCPUs, summing to 2.0 min.", "Its runs, timed or not, include those on the perfect crystal, and the semilocal search for the defect's structures."]}}